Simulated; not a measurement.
{"formula": "SiO2", "space_group": "R-3m", "property": "lattice thermal conductivity", "of": {"temperature_K": 600}, "method": {"name": "the phonons' Boltzmann equation with three-phonon, four-phonon and isotope scattering, and wave-like tunnelling between branches, on forces from r²SCAN", "program": "The DFT code, phono3py 4.13 and FourPhonon 1.3, with our own scripts for the force constants", "known_error": "In our tests near 300 K, some in PBEsol, crystals that were too anharmonic for this method or had imaginary modes came out at 0.3 to 4 times the measured value."}, "notes": ["An element's sites are numbered in the order in which the structure lists them.", "Wavevectors q are in the reciprocal axes of the conventional cell.", "The remaining notes are on the crystal's structure and ground state.", "The gap in r²SCAN is typically 20 to 30% too narrow, by our tests."], "caution": "Some of these results are doubtful; see the notes after them.", "values": {"conductivity_W_per_m_K": null}, "structure": {"cell": {"a": 13.601, "c": 14.837}, "sites": [["Si", "36i", 0.0001, 0.2287, 0.1043], ["O", "18f", 0.2624, 0, 0], ["O", "18g", 0.3527, 0, 0.5], ["O", "18h", 0.099, 0.901, 0.8788], ["O", "18h", 0.1201, 0.8799, 0.1304]], "relaxed_in": "r²SCAN", "starting_structure": "a calculated one from the Materials Project"}, "ground_state": {"method": "r²SCAN", "program": "dft", "energy_above_hull_meV_per_atom": 21, "magnetic_order": "none"}, "notes_on_the_results": {"notes": ["The conductivity isn't settled, since the calculation gives its phonons a mean width of 18.7% of their frequencies, counting none as over 100%, which is too wide for the method, whose limit is 8%. That width may be the method's error, since the crystal has stiff bonds, with phonons up to 1242 cm⁻¹, and where such bonds swing, as in a molecular ion, this method can overstate four-phonon scattering. Without four-phonon scattering, whose calculated rates are unsure once they are so high, the mean width would be 6.7%. The fitted force constants give no imaginary phonon.", "The solution itself came to 1.06 W/(m K), as a mean over directions. That and the figures below may be far off, and count as no values. In our tests, crystals that were too anharmonic mostly came out at 0.4 to 0.9 times their measured conductivities, but CuI at 4 times. The force constants were fitted to the forces in 40 randomly displaced supercells, with Born charges found by perturbation theory with r²SCAN.", "By direction, the solution came to 1.05 W/(m K) in the plane of a and b, and 1.09 along c.", "The heat capacity is 1.56 MJ/(m³ K). In displacements as large as classical thermal motion's, the cubic forces are 18% of the harmonic ones. The strongest bonds set that figure, which says little of a loosely held atom. Over all the modes, most of which carry little heat, the phonons' widths are on average 18.7% of their frequencies, and would be 6.7% without four-phonon scattering. Four-phonon collisions make 34% of the scattering of those that carry the heat.", "Half of the heat is carried by phonons below 214 cm⁻¹, and nine tenths below 620, in a spectrum that reaches 1242 and whose widest gap runs from 838 to 1076. Half is carried by free paths of over 0.65 nm, in modes that hold 6.3% of the heat capacity. Half is carried by phonons that are faster than 2.5 km/s, and half by those that live longer than 0.28 ps. These medians follow whichever modes still carry the heat, so more scattering can raise them.", "By frequency, in steps of 100 cm⁻¹ from zero, the shares of the heat are 24, 21, 17, 10, 5, 10, 8 and 3%, with 2% above 800. By branch, counted from the lowest at each wavevector, the first 6 carry 5, 12, 1, 0, 0 and 0%, and the other 102 together 82%.", "These are the 8 modes with the largest shares of the heat on this mesh of 225 wavevectors, each with its number of equivalent wavevectors, its frequency, speed and lifetime, and their joint share: branch 2 at q = (1/5, 0, 0), ×6, 24 cm⁻¹, 4.1 km/s, 2.9 ps, 4.6%; branch 2 at q = (1/5, 0, 1/3), ×6, 33 cm⁻¹, 3.4 km/s, 2.1 ps, 2.6%; branch 1 at q = (1/5, 0, 0), ×6, 19 cm⁻¹, 3.5 km/s, 1.4 ps, 1.6%; branch 2 at q = (0, 0, 1/3), ×2, 30 cm⁻¹, 3.9 km/s, 1.4 ps, 1.1%; branch 1 at q = (0, 0, 1/3), ×2, 30 cm⁻¹, 3.9 km/s, 1.4 ps, 1.1%; branch 1 at q = (0, 1/5, 1/3), ×6, 23 cm⁻¹, 2.3 km/s, 1.6 ps, 0.9%; branch 2 at q = (1/5, 1/5, 0), ×6, 40 cm⁻¹, 3.4 km/s, 0.90 ps, 0.8%; branch 21 at q = (1/5, 1/5, 2/3), ×12, 206 cm⁻¹, 3.8 km/s, 0.38 ps, 0.8%. The modes nearest Γ also stand for the longer waves that the mesh misses, so their shares, and those of the lowest frequencies, depend on the mesh. The four-phonon rates are sampled at random, so the lifetime and share of a mode that is scattered mostly that way can be far off.", "It would be 20% higher without four-phonon scattering, the same with one isotope of each element, and the same by relaxation times. Tunnelling between modes gives 79% of it, or 0.84 W/(m K), which is left out of the shares of the heat above. In grains of 100 nm, whose walls scatter every phonon, it is 1.06 W/(m K), or 100% as much. That includes 0.84 W/(m K) of tunnelling, which was calculated again with the walls' scattering added to the modes' widths. Of the heat in those grains, tunnelling aside, half is carried below 214 cm⁻¹ and nine tenths below 622, and the lowest three branches carry 17%. With tunnelling, the conductivity within such a grain is 1.05 W/(m K) along a, 1.05 along b and 1.09 along c. Tunnelling isn't calculated again for the mean values without four-phonon scattering and with one isotope of each element, but is held at 0.84 W/(m K).", "By the fitted force constants, the lowest optical mode at Γ is 57 cm⁻¹, with 90% of its kinetic energy on O (43% on O1 and 25% on O3) and 10% on Si; and the lowest mode of the waves that double the cell, at q = (0, 0, 3/2), is 35 cm⁻¹, with 72% of its kinetic energy on O (29% on O4 and 23% on O1) and 28% on Si. Under 40 cm⁻¹ the fit can be off by tens of cm⁻¹, and can hide a weak instability. A mode can be low because its atoms are heavy, so these shares needn't show which atom is held most loosely.", "At 600 K its phonons are strongly damped. Heat then also shifts their frequencies, which is left out, and can change the value by a third or more. The widths and the four-phonon share may be too high, and the conductivity too low, since the crystal has stiff bonds, with phonons up to 1242 cm⁻¹, and where such bonds swing, as in a molecular ion, this method can overstate four-phonon scattering.", "A separate calculation of its harmonic spectrum, by frozen waves, found no imaginary mode at its own wavevectors.", "The remaining notes are on the crystal's structure and ground state.", "The crystal lies 21 meV per atom above another structure of this formula, a measured one (COD 9005017) in space group P3_221."]}, "run_times": {"this_property": ["Drawing of randomly displaced supercells: 2 s on 4 vCPUs (AMD EPYC).", "r²SCAN single point, 44 runs: from 8 s (108 atoms, 1 k-point) to 29 s (180 atoms, 2 k-points) on 16 vCPUs, summing to 12 min.", "r²SCAN DFPT permittivity and Born charges with their ground state (36 atoms, 3×3×3 k-mesh, further k-points of its own for the field's response): 21 s on 16 vCPUs (AMD EPYC).", "phono3py and FourPhonon, phonon Boltzmann transport with three-phonon scattering and randomly sampled four-phonon processes, after a fit of force constants to given forces (36 atoms, 225 three-phonon q-points): 10 min on 16 vCPUs (AMD EPYC).", "Together these used 6.1 vCPU-hours."]}}